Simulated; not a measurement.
{"formula": "Y3FeB7", "space_group": "Cmcm", "property": "magnetic moments under pressure", "method": {"name": "r²SCAN, from cells of slightly less and more volume with the shape and atoms relaxed, at 0 K", "program": "dft", "known_error": "In our tests of r²SCAN on three strongly magnetic metals, the net moment's fall with pressure was within 12% of the measured one in two of them, but three times too small in YFe₂, and in 29 crystals whose d ln m/d ln V was 1 or more, another meta-GGA found no magnetic order in half, and typically differed by a factor of two in the rest."}, "caution": "The crystal's structure or ground state is in some doubt; see the notes after the results.", "values": {"log_moment_slope_with_log_volume": 3.32, "hydrostatic_bulk_modulus_GPa": 169}, "structure": {"cell": {"a": 3.412, "b": 15.721, "c": 9.311}, "sites": [["Y", "4c", 0, 0.243, 0.25], ["Y", "8f", 0, 0.1046, 0.5603], ["Fe", "4c", 0, 0.0545, 0.25], ["B", "4c", 0, 0.4604, 0.25], ["B", "8f", 0, 0.2728, 0.5326], ["B", "8f", 0, 0.3703, 0.6536], ["B", "8f", 0, 0.478, 0.5999]], "relaxed_in": "r²SCAN", "starting_structure": "a calculated one from the Materials Project"}, "ground_state": {"method": "r²SCAN", "program": "dft", "energy_above_hull_meV_per_atom": 0, "magnetic_order": "ferromagnetic", "kind_of_order_is_decided_in_this_method": false}, "notes_on_the_results": {"notes": ["With 2% less and more volume (steps of 0.02 in ln V), and the shape and atoms relaxed, in the same magnetic order, the pressure changes by +3.51 and −3.23 GPa, which is a bulk modulus of 169 GPa. Each 1% of volume changes a by 0.33%, b by 0.35% and c by 0.32%.", "The integral of the spin density's size, which is 0.08 μB per atom, changes by −6.11% when squeezed and by +7.18% when stretched, so d ln m/d ln V is 3.32. The net moment changes by −0.013 and +0.015 μB per formula unit.", "The remaining notes are on the crystal's structure and ground state.", "The magnetic order is undecided, since the lowest states are too close to rank with confidence. DFT often gives a metal weak moments that the real one lacks, so this one's may not be real."]}, "run_times": {"this_property": ["r²SCAN relaxation in a fixed cell, 6 runs (22 atoms, 432 k-points, spin-polarised): from 34 s (2 steps) to 91 s (5 steps) on 16 vCPUs (AMD EPYC), summing to 6.3 min."]}}